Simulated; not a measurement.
{"formula": "K4ZnF6", "space_group": "R-3c", "property": "refractive index and optical absorption", "method": {"name": "r²SCAN by independent particles, moved to HSE06's gap, without excitons, local fields, phonons or spin–orbit coupling", "program": "dft", "known_error": "In our tests on 54 crystals with direct gaps over 1.2 eV, it missed the refractive index measured below the gap by 3% on average, while Abbe numbers were about a quarter too high, and absorption near the edge was often only half the measured."}, "notes": ["The onsets rest on HSE06's gap, which is too narrow in such halides, and leave out excitons, which lower a real edge and so take back part of that error. In our tests on five, that gap lay from 1.5 eV under the measured edge of absorption to 0.3 above it.", "The remaining notes are on the crystal's structure and ground state.", "The gap of a halide in r²SCAN is typically 25 to 35% too narrow, by our tests."], "values": {"refractive_index_at_long_wavelengths": 1.42, "electronic_permittivity": 2.01, "refractive_index_at_589_nm": 1.42, "refractive_index_at_589_nm_by_polarisation": {"across c": 1.42, "along c": 1.43}, "birefringence_at_long_wavelengths": 0.005, "birefringence_at_589_nm": 0.005, "abbe_number": 100, "onset_of_direct_absorption_at_1_per_μm_eV": 8.31, "onset_above_band_gap_eV": 1.01, "onset_of_direct_absorption_at_10_per_μm_eV": 8.8, "direct_absorption_at_589_nm_per_μm": 0, "efficiency_of_an_ideal_solar_cell_0.5_μm_thick_by_direct_absorption_percent": 0.0}, "structure": {"cell": {"a": 10.002, "c": 12.534}, "sites": [["K", "6a", 0, 0, 0.25], ["K", "18e", 0.3659, 0, 0.25], ["Zn", "6b", 0, 0, 0], ["F", "36f", 0.0238, 0.1781, 0.4049]], "relaxed_in": "r²SCAN", "starting_structure": "a calculated one from the Alexandria database"}, "ground_state": {"method": "r²SCAN", "program": "dft", "energy_above_hull_meV_per_atom": 10, "magnetic_order": "none"}, "notes_on_the_results": {"notes": ["Every transition is moved up by 1.58 eV, which makes the least direct gap 7.39 eV, as in HSE06. The band gap in HSE06 is 7.30 eV, and without phonons nothing is absorbed between the two.", "The transition across r²SCAN's least direct gap, at Γ, is forbidden or nearly so: its Kane energy 2|p|²/m is under 0.01 eV. The first transition at that point whose mean Kane energy is 1 eV or more lies 0.94 eV higher.", "Direct absorption that is under 1 per μm, but can still matter in a thick piece, begins at the least direct gap of 7.39 eV.", "The polarisations' onsets lie close together: their spread, from where one reaches 1 per μm to where all do, is 0.02 eV.", "Up to 14 eV, the mean ε₂, smoothed by 0.1 eV, has 5 peaks, of which the lowest in energy and the most prominent are 0.82 at 10.2 eV, 1.2 at 11.5 eV, 1.3 at 12.1 eV and 1.6 at 13.8 eV."]}, "run_times": {"this_property": ["HSE06 single point with band energies (22 atoms, 3×3×3 k-mesh, bands at 3 k-points): 26 s on 16 vCPUs (Intel Xeon).", "r²SCAN single point with independent-particle optics (22 atoms, 54 k-points, 169 bands, k·p interpolation between the k-points): 63 s on 4 vCPUs (AMD EPYC).", "r²SCAN single point with independent-particle optics (22 atoms, 54 k-points, 1 k-point for the optics, 50 empty bands): 24 s on 4 vCPUs (AMD EPYC).", "Together these used 13 vCPU-minutes."]}}